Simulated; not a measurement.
{"formula": "K2AgVS4", "space_group": "Fddd", "property": "relaxed structure and ground state", "method": {"name": "revPBE", "program": "dft", "in_general": "The crystal is relaxed with density functional theory in a plane-wave PAW code, using revPBE, a GGA functional, with spin. DFT starts from a learned potential's guess (PET-MAD or PET-OMat) where that lies near the starting structure, and from the starting structure too where the guess goes far. A few collinear magnetic orders are tried wherever a moment survives, and the relaxation keeps the starting symmetry unless such an order lowers it. All this is at 0 K, for perfectly ordered crystals, without zero-point energy, spin–orbit coupling, a Hubbard U or long-range dispersion forces."}, "structure": {"origin_choice": 2, "cell": {"a": 5.896, "b": 13.674, "c": 23.559}, "sites": [["K", "16g", 0.125, 0.125, 0.4465], ["Ag", "8a", 0.125, 0.125, 0.125], ["V", "8b", 0.125, 0.125, 0.625], ["S", "32h", 0.0759, 0.2786, 0.9297]], "relaxed_in": "revPBE", "starting_structure": "a measured one from the Crystallography Open Database", "before_relaxation": {"space_group": "Fddd", "origin_choice": 2, "cell": {"a": 5.807, "b": 12.939, "c": 22.296}, "sites": [["K", "16g", 0.125, 0.125, 0.4442], ["Ag", "8a", 0.125, 0.125, 0.125], ["V", "8b", 0.125, 0.125, 0.625], ["S", "32h", 0.0781, 0.2739, 0.9324]]}}, "values": {"volume_Å3_per_atom": 29.68, "density_g_per_cm3": 2.55, "formation_energy_eV_per_atom": -0.945, "band_gap_eV": 1.36, "least_direct_gap_eV": 1.45, "magnetic_order": "none"}, "measured": ["Measured at an unlisted temperature: a = 5.807 Å, b = 12.939 Å and c = 22.296 Å (Bensch and Dürichen, Chemische Berichte, 1996; COD 1509426). The relaxed volume is 13.4% larger. In the measured cell, the relaxed fractional coordinates put every atom within 0.09 Å of its measured place."], "notes_on_the_results": {"notes": ["Relaxed K₂AgVS₄: space group Fddd, 16 atoms in the primitive cell, 29.68 Å³ per atom, 2.55 g/cm³", "Neighbours: K has 8 S (4 at 3.41, 2 at 3.65 and 2 at 3.88 Å). Ag has 4 S at 2.55 Å and 2 V at 2.95 Å [AgS₄ tetrahedron, angles 93 to 119°]. V has 4 S at 2.19 Å and 2 Ag at 2.95 Å [VS₄ tetrahedron, angles 106 to 115°]. S has 1 V at 2.19 Å, 1 Ag at 2.55 Å (V–S–Ag 76°) and 4 K (2 at 3.41, 1 at 3.65 and 1 at 3.88 Å).", "Formation energy: −0.945 eV per atom, from bcc K (space group Im-3m), fcc Ag (space group Fm-3m), bcc V (space group Im-3m) and orthorhombic S₈ (space group Fddd).", "Magnetism: no moments survive from a start with parallel spins.", "Band gap (revPBE): 1.36 eV, indirect, from a point near k = (0.49, 0, 0.05) to Γ. The least direct gap is 1.45 eV, at a point near k = (0.48, 0, 0). Here k is in the reciprocal axes of the conventional cell."]}, "run_times": {"this_calculation": ["revPBE single point, 2 runs (16 atoms): 11 s (20 k-points, spin-polarised) and 11 s (80 k-points) on 4 vCPUs (AMD EPYC).", "revPBE relaxation (16 atoms, 20 k-points, 7 steps): 14 s on 4 vCPUs (AMD EPYC).", "revPBE single point with band energies, 3 runs (16 atoms, 20 k-points): from 12 s (bands at 35 k-points) to 15 s (bands at 45 k-points) on 4 vCPUs (AMD EPYC), summing to 41 s.", "Together these used 5.1 vCPU-minutes."]}}